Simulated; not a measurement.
{"formula": "NbNi3", "space_group": "Pmmn", "property": "a structure, formation energy and energy above competing phases from up to four learned potentials", "method": {"name": "a look by learned potentials, starting from the crystal as relaxed in r²SCAN", "program": "UPET 0.3.1; MACE 0.3.16; ASE 3.30", "run_in": "the learned potential PET-OMATPES", "as_run": ["Learned potentials relaxed the crystal again, with its symmetry kept, so the structure and all values here come from their relaxations and not from DFT's. They give no moments and no gap. This is PET-OMATPES's structure."], "in_general": "Up to four learned potentials, and not DFT, relax the crystal, its elements and its likeliest competing phases: PET-MAD 1.6 and PET-OMATPES, which learned r²SCAN, and PET-OMat and MACE-MPA-0, which learned PBE. The first that suits it gives the values. None has dispersion or tells magnetic orders apart. For nine in ten dense, nonmagnetic crystals, volume was within 1% of r²SCAN's, and energy above competing phases within 25 meV per atom. ASE relaxes each structure, and our own scripts compare their energies. A gas is taken as a solid, with a fixed correction to r²SCAN's gas in the potentials that learned that functional."}, "notes": ["potential | learned from | space group | volume (Å³ per atom) | formation energy (eV per atom) | height above the lowest mixture (meV per atom) | height above the formula's lowest other listed structure (meV per atom)", "Fixed settings of the potentials' relaxations of a crystal and its competing phases, unless a run says otherwise: BFGS moves the atoms and the cell together, in steps of up to 0.15 Å, until the forces are under 0.003 eV/Å or ten energies in a row lie within 0.04 meV per atom. It stops after 300 steps, or fewer in a cell of over 20 atoms, and has then settled only if its energy moved by under 2 meV per atom in the last fifth of those steps."], "values": {"volume_in_a_learned_potential_at_its_own_relaxed_structure_in_Å³_per_atom": 12.14, "formation_energy_in_a_learned_potential_at_its_own_relaxed_structures_in_eV_per_atom": -0.25, "energy_above_competing_phases_in_a_learned_potential_at_its_own_relaxed_structures_in_meV_per_atom": -70}, "structure": {"origin_choice": 2, "cell": {"a": 4.216, "b": 5.062, "c": 4.512}, "sites": [["Nb", "2a", 0.25, 0.25, 0.1505], ["Ni", "2b", 0.25, 0.75, 0.1833], ["Ni", "4e", 0.25, 0.001, 0.6583]], "relaxed_in": "r²SCAN", "starting_structure": "a measured one from the Crystallography Open Database"}, "notes_on_the_results": {"notes": ["Learned potentials relaxed the crystal again, with its symmetry kept, so the structure and all values here come from their relaxations and not from DFT's. They give no moments and no gap. This is PET-OMATPES's structure.", "Relaxed NbNi₃: space group Pmmn, 8 atoms in the primitive cell, 12.14 Å³ per atom, 9.20 g/cm³", "{\"group\": \"Pmmn\", \"origin\": 2, \"cell\": {\"a\": 4.222, \"b\": 5.076, \"c\": 4.532}, \"sites\": [[\"Nb\", \"2a\", 0.25, 0.25, 0.1502], [\"Ni\", \"2b\", 0.25, 0.75, 0.1852], [\"Ni\", \"4e\", 0.25, 0.0012, 0.6575]]}", "Neighbours: Nb has 12 Ni at 2.54 to 2.62 Å [anticuboctahedron]. Ni1 has 8 Ni (2 at 2.49, 4 at 2.56 and 2 at 2.71 Å) and 4 Nb (2 at 2.54 and 2 at 2.60 Å) [anticuboctahedron]. Ni2 has 8 Ni at 2.49 to 2.71 Å and 4 Nb (1 at 2.57 and 3 at 2.62 Å) [anticuboctahedron]. The shortest Nb–Nb distance is 3.57 Å.", "PET-OMATPES | r²SCAN | Pmmn | 12.14 | −0.250 | −70 | −2", "PET-OMat | PBE | Pmmn | 12.36 | −0.292 | −83 | −7", "MACE-MPA-0 | PBE | Pmmn | 12.46 | −0.298 | −78 | −7", "Each potential's energies are on its own scale. It relaxed the elements too, and the listed phases that were likeliest to compete: 5 compounds of other formulas and 3 other structures of this formula. In PET-OMATPES the energy above these competing phases is −70 meV per atom, which is the height above the mixture. The crystal lies within 5 meV per atom of the lowest other listed structure in that potential, which counts as a tie.", "PET-MAD is left out, since it learned from calculations without spin. Given the above, the following numbers count as no result, and can be far off. PET-MAD gave a volume of 12.07 Å³ per atom, a formation energy of −0.371 eV per atom, a height of −75 meV per atom above the lowest mixture and a height of −3 meV per atom above the formula's lowest other listed structure.", "In each potential, the lowest mixture is 50% NbNi₂ (structure by analogy, space group I4/mmm) and 50% NbNi₅ (from Alexandria, space group F-43m), by atoms. In each potential, the formula's lowest other listed structure is NbNi₃ (structure by analogy, space group P2_1/m).", "Relaxing the crystal took 9 steps in PET-OMATPES (from PET-OMat's result), 9 steps in PET-OMat and 10 steps in MACE-MPA-0."]}, "run_times": {"this_calculation": ["The learned potentials MACE-MPA-0, PET-MAD, PET-OMat and PET-OMATPES, relaxation in each, 13 runs: from 16 s (3 atoms) to 31 s (10 atoms) on 4 vCPUs, summing to 5.1 min."]}}